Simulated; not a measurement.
{"formula": "MgMn4Rh5", "space_group": "P4/mmm", "property": "magnetic ground state among collinear orders", "method": {"name": "r²SCAN", "program": "dft", "known_error": "On metals of V to Ni other than oxides and halides in our tests, it told rightly whether a magnet has a net moment or is an antiferromagnet in 82 of 96, made strong magnets' net moments 14% too large on average, and gave moments to 13 of 22 that have no magnetic order. Its competing phases and elements may have used any of our builds. Put on one zero, their energies agreed within 0.13 meV per atom in nine of ten, but about one magnetic run in fifty ended in another state."}, "notes": ["The moments are spins alone, and a site's is that within a sphere whose radius is about 0.4 of its atom's shortest bond.", "A label such as Mn1 counts that element's sites, in the structure's order.", "Plain r²SCAN's moments in the antiferromagnetic metals that we tested were about right where the measured ones are large, but 1 to 2 μB too high where those are about 2 μB or less. Plain r²SCAN also gives moments, small or large, to many metals that have no magnetic order.", "r²SCAN's large moments on Mn made several metals' volumes over 5% too large in our tests."], "caution": "Some of these results are doubtful; see the notes after them.", "structure": {"cell": {"a": 3.041, "c": 15.147}, "sites": [["Mg", "1a", 0, 0, 0], ["Mn", "2g", 0, 0, 0.2026], ["Mn", "2g", 0, 0, 0.4007], ["Rh", "1d", 0.5, 0.5, 0.5], ["Rh", "2h", 0.5, 0.5, 0.1058], ["Rh", "2h", 0.5, 0.5, 0.3024]], "relaxed_in": "r²SCAN", "starting_structure": "a calculated one from the Alexandria database"}, "values": {"magnetic_order": "antiferromagnetic", "kind_of_order_is_decided_in_this_method": true, "net_moment_μB_per_formula_unit": 0.0, "site_moments_μB": {"Mn1": [3.74, -3.74], "Mn2": [3.7, -3.7], "Rh1": [0.48, -0.48], "Rh2": [0.22, -0.22], "Rh3": [0.46, -0.46]}, "list_of_orders": [{"order": "the ground state's order (spins opposed in none of the Mn1–Mn2 pairs at 3.01 Å, none of the Mn2–Mn2 pairs at 3.01 Å and all of the Mn1–Mn1 pairs at 6.18 Å)", "energy_meV_per_magnetic_atom": -27}, {"order": "spins opposed in none of the Mn1–Mn2 pairs at 3.01 Å, all of the Mn2–Mn2 pairs at 3.01 Å and all of the Mn1–Mn1 pairs at 6.18 Å", "energy_meV_per_magnetic_atom": -2.8}, {"order": "parallel spins", "energy_meV_per_magnetic_atom": 0}, {"order": "spins opposed in all of the Mn1–Mn2 pairs at 3.01 Å, all of the Mn2–Mn2 pairs at 3.01 Å and all of the Mn1–Mn1 pairs at 6.18 Å", "energy_meV_per_magnetic_atom": 18.5}]}, "ground_state": {"method": "r²SCAN", "program": "dft", "energy_above_hull_meV_per_atom": 2}, "notes_on_the_results": {"notes": ["By their coarse meshes of k-points, the list's energies can be several meV off.", "Spins are parallel out to 6.08 Å, and opposed in all of the Mn1–Mn1 pairs at 6.14 Å and in none of the Mn1–Mn2 pairs at 6.73 Å.", "This is the lowest state found from 27 collinear starts. The list's distances and energies, per Mn, are from rougher runs with fewer k-points, on the structure relaxed from parallel spins. With the two compared states relaxed and with the full k-points, this state lies 28 meV per Mn below parallel spins. The list leaves out further states, from +10.0 up."]}}